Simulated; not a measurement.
{"material": "amorphous Tb₀.₇Ba₀.₃O₀.₉₈N₀.₂₅ on 4H-SiC", "family": "amorphous insulators on GaN and silicon carbide", "design": {"channel": "4H-SiC", "host": "Tb", "guest": "Ba", "share": 0.3, "nitrogen": 0.2}, "what": "one periodic stack of amorphous Tb₀.₇Ba₀.₃O₀.₉₈N₀.₂₅ and 4H-SiC(0001), with two interfaces", "formula": "Ba12Tb28C120H24N12O48Si120", "method": "Quenched from the melt with the learned potential PET-MAD, and partly relaxed in r²SCAN (our DFT code) with the channel's inner planes held. The barriers use this stack's line-up, HSE06 edges for the channel, and dielectric-dependent PBE0 edges for the vibrating glass. The channel is two mirrored halves, whose backs are capped with hydrogen and face each other across a gap.", "check_against_measurements": {"summary": "Barriers for holes were compared with 18 photoemission values from three groups, mostly of simple oxides on GaN. A change of insulator within one group's values was 0.63 eV off, against 1.03 eV for predicting no change, but among the metal oxides alone it was hardly better than predicting no change. Barriers for electrons failed the same check (1.6 eV off, no better than no change), and oxynitrides, the interface's own dipole and the other properties are unchecked.", "properties": {"barrier for holes": {"bar": "missed, with an error in a change of 0.63 eV, where 0.5 was allowed and predicting no change gives 1.03", "least_change_taken_as_resolved": "0.65 eV"}}, "failed": {"barrier for electrons": "an error in a change of 1.63 eV, against a bar of 0.50 and 1.60 for predicting no change"}}, "caveats": ["The learned potential treated Tb as Y. DFT has Tb with its 4f shell in the core, so the edges leave out any 4f levels.", "By our own rule, a cell is partly crystallised if its cations' strongest Bragg peak is over half a perfect crystal's. Glassy ones have 0.15 to 0.4 of it, and some lie between.", "The hybrid's gaps of these glasses can miss those of real films by about 2 eV either way. Silica's is 9.9 eV against a measured 8.9 (Afanas'ev and Stesmans, 2000), and MgO's barriers on GaN are 2.3 eV for holes and 0.1 for electrons, against a measured 1.2 and 2.8 (Supardan and colleagues, 2019)."], "caution": "Some of these results are doubtful; see the notes after them.", "quench_ps": 13.8, "partly_crystallised": false, "strongest_bragg_peak_of_the_cations": 0.331, "barriers_ev": {"electrons": 0.512, "holes": -0.473}, "r2scan_gap_at_one_k_point_ev": 0.459, "largest_force_left_ev_angstrom": 0.054, "structure_from_learned_potential": {"lattice_angstrom": [[9.228, 5.328, 0.0], [-9.228, 5.328, 0.0], [0.0, 0.0, 49.334]], "sites_fractional": [["Si", 0.0062, 0.5027, 0.557], ["Si", 0.1666, 0.8344, 0.5558], ["Si", 0.0028, 0.0032, 0.5573], ["Si", 0.1688, 0.3402, 0.5591], ["Si", 0.3422, 0.6766, 0.5558], ["Si", 0.3337, 0.1761, 0.5563], ["Si", 0.503, 0.5062, 0.5486], ["Si", 0.6695, 0.8341, 0.5553], ["Si", 0.4967, 0.0083, 0.5587], ["Si", 0.6703, 0.3353, 0.546], ["Si", 0.828, 0.6603, 0.5574], ["Si", 0.8346, 0.1674, 0.5563], ["C", 0.1704, 0.6688, 0.5431], ["C", 0.3318, 0.0059, 0.5435], ["C", 0.1675, 0.1724, 0.5436], ["C", 0.3351, 0.5047, 0.5429], ["C", 0.505, 0.8428, 0.5432], ["C", 0.5027, 0.3376, 0.542], ["C", 0.6704, 0.6691, 0.5416], ["C", 0.8357, 0.0018, 0.5432], ["C", 0.6667, 0.1665, 0.5428], ["C", 0.8384, 0.5022, 0.5425], ["C", 0.9964, 0.8309, 0.5443], ["C", 0.0008, 0.3353, 0.5436], ["Si", 0.1676, 0.667, 0.5048], ["Si", 0.3324, 0.0004, 0.5051], ["Si", 0.1657, 0.167, 0.5053], ["Si", 0.3326, 0.5007, 0.5041], ["Si", 0.5005, 0.8356, 0.505], ["Si", 0.4992, 0.3331, 0.5028], ["Si", 0.668, 0.6681, 0.5035], ["Si", 0.8344, 0.0008, 0.5049], ["Si", 0.6666, 0.165, 0.5039], ["Si", 0.8359, 0.5015, 0.5037], ["Si", 0.9993, 0.8333, 0.5054], ["Si", 0.0006, 0.3333, 0.5053], ["C", 0.1667, 0.5, 0.4918], ["C", 0.3333, 0.8333, 0.4918], ["C", 0.1667, 1.0, 0.4918], ["C", 0.3333, 0.3333, 0.4918], ["C", 0.5, 0.6667, 0.4918], ["C", 0.5, 0.1667, 0.4918], ["C", 0.6667, 0.5, 0.4918], ["C", 0.8333, 0.8333, 0.4918], ["C", 0.6667, 1.0, 0.4918], ["C", 0.8333, 0.3333, 0.4918], ["C", 0.0, 0.6667, 0.4918], ["C", 0.0, 0.1667, 0.4918], ["Si", 0.1667, 0.5, 0.4534], ["Si", 0.3333, 0.8333, 0.4534], ["Si", 0.1667, 1.0, 0.4534], ["Si", 0.3333, 0.3333, 0.4534], ["Si", 0.5, 0.6667, 0.4534], ["Si", 0.5, 0.1667, 0.4534], ["Si", 0.6667, 0.5, 0.4534], ["Si", 0.8333, 0.8333, 0.4534], ["Si", 0.6667, 1.0, 0.4534], ["Si", 0.8333, 0.3333, 0.4534], ["Si", 0.0, 0.6667, 0.4534], ["Si", 0.0, 0.1667, 0.4534], ["C", 0.1667, 0.6667, 0.4406], ["C", 0.3333, 0.0, 0.4406], ["C", 0.1667, 0.1667, 0.4406], ["C", 0.3333, 0.5, 0.4406], ["C", 0.5, 0.8333, 0.4406], ["C", 0.5, 0.3333, 0.4406], ["C", 0.6667, 0.6667, 0.4406], ["C", 0.8333, 0.0, 0.4406], ["C", 0.6667, 0.1667, 0.4406], ["C", 0.8333, 0.5, 0.4406], ["C", 0.0, 0.8333, 0.4406], ["C", 0.0, 0.3333, 0.4406], ["Si", 0.1667, 0.6667, 0.4024], ["Si", 0.3333, 0.0, 0.4024], ["Si", 0.1667, 0.1667, 0.4024], ["Si", 0.3333, 0.5, 0.4024], ["Si", 0.5, 0.8333, 0.4024], ["Si", 0.5, 0.3333, 0.4024], ["Si", 0.6667, 0.6667, 0.4024], ["Si", 0.8333, 0.0, 0.4024], ["Si", 0.6667, 0.1667, 0.4024], ["Si", 0.8333, 0.5, 0.4024], ["Si", 0.0, 0.8333, 0.4024], ["Si", 0.0, 0.3333, 0.4024], ["C", 1.0, 0.5, 0.3897], ["C", 0.1667, 0.8333, 0.3897], ["C", 0.0, 0.0, 0.3897], ["C", 0.1667, 0.3333, 0.3897], ["C", 0.3333, 0.6667, 0.3897], ["C", 0.3333, 0.1667, 0.3897], ["C", 0.5, 0.5, 0.3897], ["C", 0.6667, 0.8333, 0.3897], ["C", 0.5, 1.0, 0.3897], ["C", 0.6667, 0.3333, 0.3897], ["C", 0.8333, 0.6667, 0.3897], ["C", 0.8333, 0.1667, 0.3897], ["Si", 1.0, 0.5, 0.3513], ["Si", 0.1667, 0.8333, 0.3513], ["Si", 0.0, 0.0, 0.3513], ["Si", 0.1667, 0.3333, 0.3513], ["Si", 0.3333, 0.6667, 0.3513], ["Si", 0.3333, 0.1667, 0.3513], ["Si", 0.5, 0.5, 0.3513], ["Si", 0.6667, 0.8333, 0.3513], ["Si", 0.5, 1.0, 0.3513], ["Si", 0.6667, 0.3333, 0.3513], ["Si", 0.8333, 0.6667, 0.3513], ["Si", 0.8333, 0.1667, 0.3513], ["C", 0.1667, 0.6667, 0.3386], ["C", 0.3333, 0.0, 0.3386], ["C", 0.1667, 0.1667, 0.3386], ["C", 0.3333, 0.5, 0.3386], ["C", 0.5, 0.8333, 0.3386], ["C", 0.5, 0.3333, 0.3386], ["C", 0.6667, 0.6667, 0.3386], ["C", 0.8333, 0.0, 0.3386], ["C", 0.6667, 0.1667, 0.3386], ["C", 0.8333, 0.5, 0.3386], ["C", 0.0, 0.8333, 0.3386], ["C", 0.0, 0.3333, 0.3386], ["H", 0.1667, 0.6667, 0.3169], ["H", 0.3333, 0.0, 0.3169], ["H", 0.1667, 0.1667, 0.3169], ["H", 0.3333, 0.5, 0.3169], ["H", 0.5, 0.8333, 0.3169], ["H", 0.5, 0.3333, 0.3169], ["H", 0.6667, 0.6667, 0.3169], ["H", 0.8333, 0.0, 0.3169], ["H", 0.6667, 0.1667, 0.3169], ["H", 0.8333, 0.5, 0.3169], ["H", 0.0, 0.8333, 0.3169], ["H", 0.0, 0.3333, 0.3169], ["Si", 0.9949, 0.4912, 0.9953], ["Si", 0.1661, 0.8367, 0.9974], ["Si", 0.0034, 0.0114, 0.9982], ["Si", 0.168, 0.3351, 0.0102], ["Si", 0.3318, 0.6711, 0.9956], ["Si", 0.3372, 0.1738, 0.0001], ["Si", 0.4997, 0.5014, 0.9994], ["Si", 0.6675, 0.8334, 0.9982], ["Si", 0.503, 0.0027, 0.9986], ["Si", 0.6662, 0.3373, 0.0012], ["Si", 0.8342, 0.668, 0.9985], ["Si", 0.8328, 0.1654, 0.0048], ["C", 0.1623, 0.6651, 0.0101], ["C", 0.3356, 0.003, 0.0115], ["C", 0.1693, 0.1684, 0.0141], ["C", 0.3338, 0.5045, 0.0123], ["C", 0.5006, 0.8351, 0.0113], ["C", 0.5007, 0.3372, 0.0137], ["C", 0.6666, 0.6677, 0.0121], ["C", 0.8331, 0.9993, 0.0129], ["C", 0.6671, 0.1688, 0.013], ["C", 0.836, 0.5016, 0.0121], ["C", 0.0007, 0.8395, 0.0109], ["C", 0.999, 0.3328, 0.0137], ["Si", 0.1655, 0.6668, 0.0492], ["Si", 0.3337, 0.9996, 0.0502], ["Si", 0.1671, 0.1653, 0.0523], ["Si", 0.3349, 0.5026, 0.0515], ["Si", 0.4993, 0.8334, 0.0499], ["Si", 0.5006, 0.3345, 0.0513], ["Si", 0.6669, 0.6667, 0.0504], ["Si", 0.8328, 0.9987, 0.0513], ["Si", 0.6661, 0.1663, 0.0516], ["Si", 0.8348, 0.5016, 0.0503], ["Si", 0.0, 0.834, 0.0499], ["Si", 0.9991, 0.3341, 0.0524], ["C", 0.1667, 0.5, 0.0637], ["C", 0.3333, 0.8333, 0.0637], ["C", 0.1667, 1.0, 0.0637], ["C", 0.3333, 0.3333, 0.0637], ["C", 0.5, 0.6667, 0.0637], ["C", 0.5, 0.1667, 0.0637], ["C", 0.6667, 0.5, 0.0637], ["C", 0.8333, 0.8333, 0.0637], ["C", 0.6667, 1.0, 0.0637], ["C", 0.8333, 0.3333, 0.0637], ["C", 0.0, 0.6667, 0.0637], ["C", 0.0, 0.1667, 0.0637], ["Si", 0.1667, 0.5, 0.1021], ["Si", 0.3333, 0.8333, 0.1021], ["Si", 0.1667, 1.0, 0.1021], ["Si", 0.3333, 0.3333, 0.1021], ["Si", 0.5, 0.6667, 0.1021], ["Si", 0.5, 0.1667, 0.1021], ["Si", 0.6667, 0.5, 0.1021], ["Si", 0.8333, 0.8333, 0.1021], ["Si", 0.6667, 1.0, 0.1021], ["Si", 0.8333, 0.3333, 0.1021], ["Si", 0.0, 0.6667, 0.1021], ["Si", 0.0, 0.1667, 0.1021], ["C", 0.1667, 0.6667, 0.1149], ["C", 0.3333, 0.0, 0.1149], ["C", 0.1667, 0.1667, 0.1149], ["C", 0.3333, 0.5, 0.1149], ["C", 0.5, 0.8333, 0.1149], ["C", 0.5, 0.3333, 0.1149], ["C", 0.6667, 0.6667, 0.1149], ["C", 0.8333, 0.0, 0.1149], ["C", 0.6667, 0.1667, 0.1149], ["C", 0.8333, 0.5, 0.1149], ["C", 0.0, 0.8333, 0.1149], ["C", 0.0, 0.3333, 0.1149], ["Si", 0.1667, 0.6667, 0.1531], ["Si", 0.3333, 0.0, 0.1531], ["Si", 0.1667, 0.1667, 0.1531], ["Si", 0.3333, 0.5, 0.1531], ["Si", 0.5, 0.8333, 0.1531], ["Si", 0.5, 0.3333, 0.1531], ["Si", 0.6667, 0.6667, 0.1531], ["Si", 0.8333, 0.0, 0.1531], ["Si", 0.6667, 0.1667, 0.1531], ["Si", 0.8333, 0.5, 0.1531], ["Si", 0.0, 0.8333, 0.1531], ["Si", 0.0, 0.3333, 0.1531], ["C", 1.0, 0.5, 0.1658], ["C", 0.1667, 0.8333, 0.1658], ["C", 0.0, 0.0, 0.1658], ["C", 0.1667, 0.3333, 0.1658], ["C", 0.3333, 0.6667, 0.1658], ["C", 0.3333, 0.1667, 0.1658], ["C", 0.5, 0.5, 0.1658], ["C", 0.6667, 0.8333, 0.1658], ["C", 0.5, 1.0, 0.1658], ["C", 0.6667, 0.3333, 0.1658], ["C", 0.8333, 0.6667, 0.1658], ["C", 0.8333, 0.1667, 0.1658], ["Si", 1.0, 0.5, 0.2041], ["Si", 0.1667, 0.8333, 0.2041], ["Si", 0.0, 0.0, 0.2041], ["Si", 0.1667, 0.3333, 0.2041], ["Si", 0.3333, 0.6667, 0.2041], ["Si", 0.3333, 0.1667, 0.2041], ["Si", 0.5, 0.5, 0.2041], ["Si", 0.6667, 0.8333, 0.2041], ["Si", 0.5, 1.0, 0.2041], ["Si", 0.6667, 0.3333, 0.2041], ["Si", 0.8333, 0.6667, 0.2041], ["Si", 0.8333, 0.1667, 0.2041], ["C", 0.1667, 0.6667, 0.2169], ["C", 0.3333, 0.0, 0.2169], ["C", 0.1667, 0.1667, 0.2169], ["C", 0.3333, 0.5, 0.2169], ["C", 0.5, 0.8333, 0.2169], ["C", 0.5, 0.3333, 0.2169], ["C", 0.6667, 0.6667, 0.2169], ["C", 0.8333, 0.0, 0.2169], ["C", 0.6667, 0.1667, 0.2169], ["C", 0.8333, 0.5, 0.2169], ["C", 0.0, 0.8333, 0.2169], ["C", 0.0, 0.3333, 0.2169], ["H", 0.1667, 0.6667, 0.2386], ["H", 0.3333, 0.0, 0.2386], ["H", 0.1667, 0.1667, 0.2386], ["H", 0.3333, 0.5, 0.2386], ["H", 0.5, 0.8333, 0.2386], ["H", 0.5, 0.3333, 0.2386], ["H", 0.6667, 0.6667, 0.2386], ["H", 0.8333, 0.0, 0.2386], ["H", 0.6667, 0.1667, 0.2386], ["H", 0.8333, 0.5, 0.2386], ["H", 0.0, 0.8333, 0.2386], ["H", 0.0, 0.3333, 0.2386], ["O", 0.1659, 0.9607, 0.8211], ["O", 0.4866, 0.4925, 0.9667], ["Tb", 0.4669, 0.2832, 0.8782], ["N", 0.4979, 0.0311, 0.5926], ["O", 0.191, 0.7901, 0.7042], ["O", 0.7014, 0.6258, 0.9062], ["O", 0.6818, 0.8444, 0.9655], ["N", 0.6066, 0.9855, 0.6916], ["Tb", 0.9397, 0.0807, 0.6776], ["Tb", 0.0036, 0.189, 0.6158], ["O", 0.0033, 0.5127, 0.5899], ["N", 0.4113, 0.749, 0.6467], ["Tb", 0.0291, 0.1683, 0.7418], ["Tb", 0.5195, 0.8478, 0.9377], ["Tb", 0.8354, 0.4217, 0.8272], ["Tb", 0.3397, 0.0397, 0.9391], ["Ba", 0.2109, 0.8901, 0.8732], ["O", 0.1873, 0.5068, 0.9091], ["O", 0.4457, 0.2595, 0.7969], ["N", 0.6656, 0.3243, 0.9099], ["O", 0.2166, 0.562, 0.7423], ["O", 0.4703, 0.5852, 0.7924], ["Tb", 0.7623, 0.2459, 0.9422], ["O", 0.7302, 0.2326, 0.7744], ["N", 0.9783, 0.4432, 0.962], ["Tb", 0.3048, 0.2119, 0.6764], ["Tb", 0.3117, 0.0323, 0.6147], ["N", 0.8168, 0.0205, 0.7595], ["Ba", 0.7479, 0.3538, 0.6119], ["O", 0.8496, 0.8387, 0.6822], ["O", 0.0086, 0.4381, 0.8007], ["O", 0.2526, 0.7384, 0.7925], ["O", 0.4206, 0.1152, 0.6546], ["N", 0.4356, 0.456, 0.6801], ["Ba", 0.4906, 0.0391, 0.808], ["O", 0.1806, 0.8308, 0.6414], ["O", 0.6624, 0.4381, 0.8513], ["O", 0.5219, 0.0216, 0.965], ["Tb", 0.6631, 0.4948, 0.6925], ["Tb", 0.3635, 0.901, 0.6734], ["Tb", 0.2585, 0.7894, 0.7482], ["Tb", 0.1448, 0.6501, 0.9356], ["O", 0.7951, 0.6453, 0.7248], ["Tb", 0.2376, 0.5134, 0.784], ["O", 0.9991, 0.6394, 0.8446], ["O", 0.2853, 0.1293, 0.9046], ["Ba", 0.8688, 0.4779, 0.7514], ["O", 0.0621, 0.7994, 0.7572], ["N", 0.6503, 0.304, 0.7148], ["O", 0.357, 0.2134, 0.5884], ["Ba", 0.2023, 0.4991, 0.693], ["O", 0.0194, 0.7139, 0.9073], ["O", 0.4823, 0.1076, 0.8611], ["O", 0.1697, 0.8308, 0.5888], ["O", 0.7957, 0.6198, 0.589], ["Tb", 0.5816, 0.903, 0.6139], ["O", 0.926, 0.2599, 0.6518], ["Tb", 0.6176, 0.8034, 0.6745], ["N", 0.1786, 0.3624, 0.5927], ["Tb", 0.8824, 0.1882, 0.7951], ["Ba", 0.9012, 0.8676, 0.9297], ["O", 0.3317, 0.188, 0.9678], ["O", 0.127, 0.1418, 0.6479], ["O", 0.7101, 0.0559, 0.9148], ["O", 0.171, 0.8497, 0.9642], ["Ba", 0.7175, 0.7435, 0.7658], ["Ba", 0.418, 0.4895, 0.617], ["O", 0.3461, 0.8627, 0.9166], ["Tb", 0.6984, 0.1641, 0.8769], ["N", 0.1304, 0.2582, 0.7829], ["Ba", 0.2225, 0.3643, 0.9445], ["Tb", 0.8356, 0.5467, 0.885], ["Tb", 0.2324, 0.1831, 0.8137], ["Ba", 0.1593, 0.4788, 0.8627], ["O", 0.8267, 0.6601, 0.9657], ["O", 0.8206, 0.1615, 0.5891], ["O", 0.4476, 0.9989, 0.7523], ["Tb", 0.0576, 0.7469, 0.8044], ["O", 0.0073, 0.0086, 0.5901], ["O", 0.6545, 0.3266, 0.9686], ["O", 0.7572, 0.4371, 0.6589], ["O", 0.752, 0.1592, 0.8313], ["Tb", 0.7423, 0.2393, 0.68], ["Ba", 0.911, 0.806, 0.6275], ["Tb", 0.6501, 0.4916, 0.9411], ["O", 0.7635, 0.946, 0.6416], ["O", 0.361, 0.6889, 0.5887], ["Tb", 0.6697, 0.089, 0.7374], ["O", 0.8915, 0.3744, 0.8694], ["N", 0.3363, 0.6676, 0.9619], ["Tb", 0.5515, 0.4708, 0.8164], ["O", 0.6685, 0.8086, 0.5874], ["O", 0.918, 0.2344, 0.7101], ["Ba", 0.4177, 0.2194, 0.7461], ["O", 0.0153, 0.054, 0.9668], ["Tb", 0.1936, 0.6719, 0.6162], ["O", 0.7888, 0.5724, 0.7978], ["O", 0.348, 0.3465, 0.8454], ["N", 0.1261, 0.093, 0.7088], ["Tb", 0.0104, 0.8367, 0.7134]]}, "structure_after_r2scan": {"lattice_angstrom": [[9.228, 5.328, 0.0], [-9.228, 5.328, 0.0], [0.0, 0.0, 49.334]], "sites_fractional": [["Si", 0.0008, 0.4976, 0.5567], ["Si", 0.1634, 0.8294, 0.556], ["Si", 0.0008, 0.9987, 0.5573], ["Si", 0.1649, 0.3356, 0.5597], ["Si", 0.3405, 0.6736, 0.5557], ["Si", 0.3321, 0.1716, 0.5569], ["Si", 0.5015, 0.5039, 0.5474], ["Si", 0.6684, 0.832, 0.5553], ["Si", 0.4945, 0.0038, 0.5592], ["Si", 0.6691, 0.3335, 0.5464], ["Si", 0.8226, 0.6545, 0.5572], ["Si", 0.8338, 0.1646, 0.5566], ["C", 0.168, 0.6649, 0.5432], ["C", 0.3299, 0.002, 0.5438], ["C", 0.1664, 0.1692, 0.544], ["C", 0.3328, 0.5008, 0.5434], ["C", 0.5037, 0.8397, 0.5433], ["C", 0.5006, 0.3345, 0.5419], ["C", 0.6682, 0.6671, 0.5412], ["C", 0.8347, 0.9996, 0.5432], ["C", 0.6649, 0.1644, 0.5432], ["C", 0.836, 0.4997, 0.5419], ["C", 0.9938, 0.8268, 0.5444], ["C", 0.9992, 0.3322, 0.5436], ["Si", 0.1673, 0.6664, 0.505], ["Si", 0.3317, 0.9994, 0.5054], ["Si", 0.1654, 0.1662, 0.5057], ["Si", 0.3322, 0.5, 0.5042], ["Si", 0.5003, 0.8354, 0.5052], ["Si", 0.4989, 0.3326, 0.5027], ["Si", 0.6677, 0.668, 0.5033], ["Si", 0.8343, 0.0006, 0.5051], ["Si", 0.6666, 0.165, 0.5041], ["Si", 0.8356, 0.5009, 0.5036], ["Si", 0.9986, 0.8322, 0.5056], ["Si", 0.0004, 0.3325, 0.5055], ["C", 0.1667, 0.5, 0.4918], ["C", 0.3333, 0.8333, 0.4918], ["C", 0.1667, 1.0, 0.4918], ["C", 0.3333, 0.3333, 0.4918], ["C", 0.5, 0.6667, 0.4918], ["C", 0.5, 0.1667, 0.4918], ["C", 0.6667, 0.5, 0.4918], ["C", 0.8333, 0.8333, 0.4918], ["C", 0.6667, 1.0, 0.4918], ["C", 0.8333, 0.3333, 0.4918], ["C", 0.0, 0.6667, 0.4918], ["C", 0.0, 0.1667, 0.4918], ["Si", 0.1667, 0.5, 0.4534], ["Si", 0.3333, 0.8333, 0.4534], ["Si", 0.1667, 1.0, 0.4534], ["Si", 0.3333, 0.3333, 0.4534], ["Si", 0.5, 0.6667, 0.4534], ["Si", 0.5, 0.1667, 0.4534], ["Si", 0.6667, 0.5, 0.4534], ["Si", 0.8333, 0.8333, 0.4534], ["Si", 0.6667, 1.0, 0.4534], ["Si", 0.8333, 0.3333, 0.4534], ["Si", 0.0, 0.6667, 0.4534], ["Si", 0.0, 0.1667, 0.4534], ["C", 0.1667, 0.6667, 0.4406], ["C", 0.3333, 0.0, 0.4406], ["C", 0.1667, 0.1667, 0.4406], ["C", 0.3333, 0.5, 0.4406], ["C", 0.5, 0.8333, 0.4406], ["C", 0.5, 0.3333, 0.4406], ["C", 0.6667, 0.6667, 0.4406], ["C", 0.8333, 0.0, 0.4406], ["C", 0.6667, 0.1667, 0.4406], ["C", 0.8333, 0.5, 0.4406], ["C", 0.0, 0.8333, 0.4406], ["C", 0.0, 0.3333, 0.4406], ["Si", 0.1667, 0.6667, 0.4024], ["Si", 0.3333, 0.0, 0.4024], ["Si", 0.1667, 0.1667, 0.4024], ["Si", 0.3333, 0.5, 0.4024], ["Si", 0.5, 0.8333, 0.4024], ["Si", 0.5, 0.3333, 0.4024], ["Si", 0.6667, 0.6667, 0.4024], ["Si", 0.8333, 0.0, 0.4024], ["Si", 0.6667, 0.1667, 0.4024], ["Si", 0.8333, 0.5, 0.4024], ["Si", 0.0, 0.8333, 0.4024], ["Si", 0.0, 0.3333, 0.4024], ["C", 1.0, 0.5, 0.3897], ["C", 0.1667, 0.8333, 0.3897], ["C", 0.0, 0.0, 0.3897], ["C", 0.1667, 0.3333, 0.3897], ["C", 0.3333, 0.6667, 0.3897], ["C", 0.3333, 0.1667, 0.3897], ["C", 0.5, 0.5, 0.3897], ["C", 0.6667, 0.8333, 0.3897], ["C", 0.5, 1.0, 0.3897], ["C", 0.6667, 0.3333, 0.3897], ["C", 0.8333, 0.6667, 0.3897], ["C", 0.8333, 0.1667, 0.3897], ["Si", 1.0, 0.5, 0.3513], ["Si", 0.1667, 0.8333, 0.3513], ["Si", 0.0, 0.0, 0.3513], ["Si", 0.1667, 0.3333, 0.3513], ["Si", 0.3333, 0.6667, 0.3513], ["Si", 0.3333, 0.1667, 0.3513], ["Si", 0.5, 0.5, 0.3513], ["Si", 0.6667, 0.8333, 0.3513], ["Si", 0.5, 1.0, 0.3513], ["Si", 0.6667, 0.3333, 0.3513], ["Si", 0.8333, 0.6667, 0.3513], ["Si", 0.8333, 0.1667, 0.3513], ["C", 0.1667, 0.6667, 0.3386], ["C", 0.3333, 0.0, 0.3386], ["C", 0.1667, 0.1667, 0.3386], ["C", 0.3333, 0.5, 0.3386], ["C", 0.5, 0.8333, 0.3386], ["C", 0.5, 0.3333, 0.3386], ["C", 0.6667, 0.6667, 0.3386], ["C", 0.8333, 0.0, 0.3386], ["C", 0.6667, 0.1667, 0.3386], ["C", 0.8333, 0.5, 0.3386], ["C", 0.0, 0.8333, 0.3386], ["C", 0.0, 0.3333, 0.3386], ["H", 0.1667, 0.6667, 0.3169], ["H", 0.3333, 0.0, 0.3169], ["H", 0.1667, 0.1667, 0.3169], ["H", 0.3333, 0.5, 0.3169], ["H", 0.5, 0.8333, 0.3169], ["H", 0.5, 0.3333, 0.3169], ["H", 0.6667, 0.6667, 0.3169], ["H", 0.8333, 0.0, 0.3169], ["H", 0.6667, 0.1667, 0.3169], ["H", 0.8333, 0.5, 0.3169], ["H", 0.0, 0.8333, 0.3169], ["H", 0.0, 0.3333, 0.3169], ["Si", 0.9916, 0.4848, 0.9963], ["Si", 0.1636, 0.8319, 0.9972], ["Si", 0.0014, 0.0074, 0.998], ["Si", 0.1681, 0.3328, 0.0098], ["Si", 0.3294, 0.6661, 0.9963], ["Si", 0.3366, 0.1695, 0.9996], ["Si", 0.4974, 0.4979, 0.9996], ["Si", 0.6661, 0.8299, 0.9985], ["Si", 0.5023, 0.998, 0.9984], ["Si", 0.6648, 0.3343, 0.0014], ["Si", 0.8312, 0.6629, 0.9986], ["Si", 0.8348, 0.1662, 0.0065], ["C", 0.1603, 0.6619, 0.0102], ["C", 0.3344, 0.9989, 0.0112], ["C", 0.1684, 0.1656, 0.0136], ["C", 0.3331, 0.502, 0.0128], ["C", 0.4995, 0.8317, 0.0115], ["C", 0.4992, 0.3337, 0.0136], ["C", 0.6653, 0.6646, 0.0122], ["C", 0.8321, 0.9981, 0.0127], ["C", 0.6664, 0.1658, 0.0129], ["C", 0.8342, 0.4982, 0.0124], ["C", 0.9985, 0.8357, 0.0107], ["C", 0.0007, 0.3316, 0.0148], ["Si", 0.1648, 0.6662, 0.0492], ["Si", 0.3336, 0.9989, 0.0499], ["Si", 0.1672, 0.1653, 0.0519], ["Si", 0.3344, 0.5016, 0.0515], ["Si", 0.4989, 0.8327, 0.0499], ["Si", 0.5003, 0.334, 0.0511], ["Si", 0.6663, 0.6658, 0.0503], ["Si", 0.8325, 0.9986, 0.0513], ["Si", 0.666, 0.1657, 0.0516], ["Si", 0.8344, 0.5012, 0.0503], ["Si", 0.9996, 0.8333, 0.0496], ["Si", 0.9999, 0.334, 0.0529], ["C", 0.1667, 0.5, 0.0637], ["C", 0.3333, 0.8333, 0.0637], ["C", 0.1667, 1.0, 0.0637], ["C", 0.3333, 0.3333, 0.0637], ["C", 0.5, 0.6667, 0.0637], ["C", 0.5, 0.1667, 0.0637], ["C", 0.6667, 0.5, 0.0637], ["C", 0.8333, 0.8333, 0.0637], ["C", 0.6667, 1.0, 0.0637], ["C", 0.8333, 0.3333, 0.0637], ["C", 0.0, 0.6667, 0.0637], ["C", 0.0, 0.1667, 0.0637], ["Si", 0.1667, 0.5, 0.1021], ["Si", 0.3333, 0.8333, 0.1021], ["Si", 0.1667, 1.0, 0.1021], ["Si", 0.3333, 0.3333, 0.1021], ["Si", 0.5, 0.6667, 0.1021], ["Si", 0.5, 0.1667, 0.1021], ["Si", 0.6667, 0.5, 0.1021], ["Si", 0.8333, 0.8333, 0.1021], ["Si", 0.6667, 1.0, 0.1021], ["Si", 0.8333, 0.3333, 0.1021], ["Si", 0.0, 0.6667, 0.1021], ["Si", 0.0, 0.1667, 0.1021], ["C", 0.1667, 0.6667, 0.1149], ["C", 0.3333, 0.0, 0.1149], ["C", 0.1667, 0.1667, 0.1149], ["C", 0.3333, 0.5, 0.1149], ["C", 0.5, 0.8333, 0.1149], ["C", 0.5, 0.3333, 0.1149], ["C", 0.6667, 0.6667, 0.1149], ["C", 0.8333, 0.0, 0.1149], ["C", 0.6667, 0.1667, 0.1149], ["C", 0.8333, 0.5, 0.1149], ["C", 0.0, 0.8333, 0.1149], ["C", 0.0, 0.3333, 0.1149], ["Si", 0.1667, 0.6667, 0.1531], ["Si", 0.3333, 0.0, 0.1531], ["Si", 0.1667, 0.1667, 0.1531], ["Si", 0.3333, 0.5, 0.1531], ["Si", 0.5, 0.8333, 0.1531], ["Si", 0.5, 0.3333, 0.1531], ["Si", 0.6667, 0.6667, 0.1531], ["Si", 0.8333, 0.0, 0.1531], ["Si", 0.6667, 0.1667, 0.1531], ["Si", 0.8333, 0.5, 0.1531], ["Si", 0.0, 0.8333, 0.1531], ["Si", 0.0, 0.3333, 0.1531], ["C", 1.0, 0.5, 0.1658], ["C", 0.1667, 0.8333, 0.1658], ["C", 0.0, 0.0, 0.1658], ["C", 0.1667, 0.3333, 0.1658], ["C", 0.3333, 0.6667, 0.1658], ["C", 0.3333, 0.1667, 0.1658], ["C", 0.5, 0.5, 0.1658], ["C", 0.6667, 0.8333, 0.1658], ["C", 0.5, 1.0, 0.1658], ["C", 0.6667, 0.3333, 0.1658], ["C", 0.8333, 0.6667, 0.1658], ["C", 0.8333, 0.1667, 0.1658], ["Si", 1.0, 0.5, 0.2041], ["Si", 0.1667, 0.8333, 0.2041], ["Si", 0.0, 0.0, 0.2041], ["Si", 0.1667, 0.3333, 0.2041], ["Si", 0.3333, 0.6667, 0.2041], ["Si", 0.3333, 0.1667, 0.2041], ["Si", 0.5, 0.5, 0.2041], ["Si", 0.6667, 0.8333, 0.2041], ["Si", 0.5, 1.0, 0.2041], ["Si", 0.6667, 0.3333, 0.2041], ["Si", 0.8333, 0.6667, 0.2041], ["Si", 0.8333, 0.1667, 0.2041], ["C", 0.1667, 0.6667, 0.2169], ["C", 0.3333, 0.0, 0.2169], ["C", 0.1667, 0.1667, 0.2169], ["C", 0.3333, 0.5, 0.2169], ["C", 0.5, 0.8333, 0.2169], ["C", 0.5, 0.3333, 0.2169], ["C", 0.6667, 0.6667, 0.2169], ["C", 0.8333, 0.0, 0.2169], ["C", 0.6667, 0.1667, 0.2169], ["C", 0.8333, 0.5, 0.2169], ["C", 0.0, 0.8333, 0.2169], ["C", 0.0, 0.3333, 0.2169], ["H", 0.1667, 0.6667, 0.2386], ["H", 0.3333, 0.0, 0.2386], ["H", 0.1667, 0.1667, 0.2386], ["H", 0.3333, 0.5, 0.2386], ["H", 0.5, 0.8333, 0.2386], ["H", 0.5, 0.3333, 0.2386], ["H", 0.6667, 0.6667, 0.2386], ["H", 0.8333, 0.0, 0.2386], ["H", 0.6667, 0.1667, 0.2386], ["H", 0.8333, 0.5, 0.2386], ["H", 0.0, 0.8333, 0.2386], ["H", 0.0, 0.3333, 0.2386], ["O", 0.1476, 0.9099, 0.8211], ["O", 0.4802, 0.486, 0.967], ["Tb", 0.4443, 0.2498, 0.878], ["N", 0.4931, 0.0209, 0.5933], ["O", 0.1651, 0.7307, 0.7035], ["O", 0.6977, 0.6122, 0.906], ["O", 0.6818, 0.8392, 0.966], ["N", 0.5723, 0.9267, 0.6937], ["Tb", 0.932, 0.0412, 0.6774], ["Tb", 0.0005, 0.1756, 0.6166], ["O", 0.9872, 0.5005, 0.5894], ["N", 0.3944, 0.7136, 0.6459], ["Tb", 0.0094, 0.1194, 0.7421], ["Tb", 0.5142, 0.8265, 0.9376], ["Tb", 0.8071, 0.37, 0.8271], ["Tb", 0.3366, 0.0247, 0.9385], ["Ba", 0.1931, 0.8535, 0.8732], ["O", 0.1745, 0.4817, 0.9093], ["O", 0.4246, 0.2092, 0.797], ["N", 0.6365, 0.2904, 0.9104], ["O", 0.1734, 0.4993, 0.7423], ["O", 0.4497, 0.5373, 0.7902], ["Tb", 0.7461, 0.2235, 0.9421], ["O", 0.7131, 0.1841, 0.7748], ["N", 0.9686, 0.4186, 0.9638], ["Tb", 0.2955, 0.1751, 0.676], ["Tb", 0.2985, 0.0153, 0.6155], ["N", 0.7965, 0.9662, 0.76], ["Ba", 0.7238, 0.3299, 0.6106], ["O", 0.8346, 0.7959, 0.68], ["O", 0.9901, 0.3839, 0.8038], ["O", 0.2271, 0.6852, 0.7923], ["O", 0.4165, 0.079, 0.6551], ["N", 0.4262, 0.4213, 0.6759], ["Ba", 0.4645, 0.9855, 0.8079], ["O", 0.1661, 0.8031, 0.6413], ["O", 0.6416, 0.4034, 0.8515], ["O", 0.5247, 0.0131, 0.9648], ["Tb", 0.6509, 0.4509, 0.6902], ["Tb", 0.3429, 0.8581, 0.6737], ["Tb", 0.2365, 0.7366, 0.7477], ["Tb", 0.1369, 0.6279, 0.9359], ["O", 0.7805, 0.5963, 0.7231], ["Tb", 0.2124, 0.4597, 0.784], ["O", 0.9749, 0.5924, 0.8449], ["O", 0.2578, 0.0951, 0.9045], ["Ba", 0.8525, 0.4261, 0.75], ["O", 0.0414, 0.7488, 0.7563], ["N", 0.6282, 0.2569, 0.7128], ["O", 0.3603, 0.208, 0.589], ["Ba", 0.1613, 0.4513, 0.691], ["O", 0.0055, 0.6818, 0.9074], ["O", 0.4567, 0.0728, 0.8609], ["O", 0.1628, 0.8192, 0.5889], ["O", 0.7772, 0.6034, 0.5883], ["Tb", 0.5644, 0.8801, 0.6142], ["O", 0.9475, 0.243, 0.6559], ["Tb", 0.5969, 0.76, 0.6738], ["N", 0.1728, 0.3565, 0.5936], ["Tb", 0.8598, 0.1346, 0.7963], ["Ba", 0.9057, 0.8516, 0.9298], ["O", 0.3314, 0.1791, 0.9672], ["O", 0.1207, 0.0973, 0.646], ["O", 0.7002, 0.0324, 0.9155], ["O", 0.1652, 0.8396, 0.964], ["Ba", 0.6981, 0.6902, 0.764], ["Ba", 0.4124, 0.473, 0.6189], ["O", 0.3383, 0.842, 0.9165], ["Tb", 0.6723, 0.1234, 0.8773], ["N", 0.1082, 0.2066, 0.7833], ["Ba", 0.2082, 0.3368, 0.9449], ["Tb", 0.8181, 0.5155, 0.8841], ["Tb", 0.2119, 0.1346, 0.814], ["Ba", 0.1296, 0.4381, 0.8623], ["O", 0.8203, 0.6482, 0.9658], ["O", 0.8217, 0.1581, 0.5894], ["O", 0.4261, 0.9482, 0.7535], ["Tb", 0.034, 0.6962, 0.8039], ["O", 0.0063, 0.0003, 0.5901], ["O", 0.6528, 0.3191, 0.969], ["O", 0.7463, 0.3856, 0.6579], ["O", 0.7264, 0.1081, 0.8324], ["Tb", 0.7164, 0.1821, 0.6796], ["Ba", 0.9074, 0.7913, 0.6263], ["Tb", 0.6397, 0.4775, 0.9412], ["O", 0.7463, 0.9291, 0.6432], ["O", 0.3594, 0.6844, 0.5885], ["Tb", 0.6511, 0.034, 0.7378], ["O", 0.8641, 0.332, 0.8706], ["N", 0.3303, 0.6576, 0.9628], ["Tb", 0.5293, 0.4245, 0.8153], ["O", 0.6692, 0.8049, 0.5874], ["O", 0.8841, 0.175, 0.7113], ["Ba", 0.4021, 0.1701, 0.7458], ["O", 0.0108, 0.048, 0.9666], ["Tb", 0.181, 0.6464, 0.6155], ["O", 0.7679, 0.5196, 0.797], ["O", 0.3271, 0.3069, 0.8443], ["N", 0.1143, 0.0503, 0.7082], ["Tb", 0.9932, 0.7887, 0.7121]]}, "definitions": "The barrier for holes is the channel's valence edge less the insulator's, and that for electrons is the insulator's conduction edge less the channel's. By our own rule, the glass's valence edge passes over one filled level for every 20 anions, which in oxides usually puts it 0.2 to 0.7 eV under the highest, and with nitrogen can put it further. Its conduction edge passes over up to as many empty levels that are spread over fewer than ten atoms.", "notes_on_the_results": {"known_limit": "Against 12 measured cases on GaN and SiC, ten of this method's conduction edges were within about 0.8 eV, as often high as low. MgO's was about 3 eV too low, and that of an oxide of Al and Ti 1.5 eV too high. So a change in the barrier for electrons between insulators was no better than predicting none. Where our DFT code holds a lanthanide's 4f shell in the core, it uses pslibrary's PAW files with an added f projector. That projector was set by agreement with VASP, so a repeat in VASP isn't wholly independent. "}, "run_times": ["r²SCAN and HSE06 on the channel's crystal in our DFT code (8 atoms): 8 s on 16 vCPUs (Intel Xeon).", "melt, quench and vibrations of the glass with PET-MAD, 6 runs (96 atoms): 1,498 to 1,754 s each on 4 vCPUs (AMD EPYC).", "r²SCAN relaxation of the glass in our DFT code, 6 runs (96 atoms): 163 to 958 s each on 16 vCPUs (AMD EPYC, Intel Xeon).", "levels of the glass in our DFT code, once with HSE06 and twice with dielectric-dependent PBE0, 6 runs (96 atoms): 318 to 675 s each on 16 vCPUs (AMD EPYC, Intel Xeon).", "melt and quench of the insulator on the channel with PET-MAD, 10 runs (268 atoms): 740 to 1,811 s each on 16 vCPUs (AMD EPYC, Intel Xeon).", "r²SCAN relaxation of the stack in our DFT code, 10 runs (364 atoms): 273 to 986 s each on 16 vCPUs (AMD EPYC, Intel Xeon)."]}